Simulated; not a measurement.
{"formula": "AcIrH4", "space_group": "C2/c", "property": "band gap under pressure", "method": {"name": "r²SCAN, from cells of slightly less and more volume with the shape and atoms relaxed, at 0 K", "program": "dft", "known_error": "In our tests of r²SCAN on nine mostly stiff crystals without moments, the gap's dE/d ln V was on average 1.0 eV from the measured one and its dE/dP 7 meV per GPa, though a soft crystal's error per GPa can be many times that."}, "notes": ["The slopes leave out spin–orbit coupling, which can change them.", "The remaining notes are on the crystal's structure and ground state.", "The gap in r²SCAN is typically 20 to 30% too narrow, by our tests.", "With spin–orbit coupling a gap in r²SCAN is usually too narrow, so it needn't be nearer the real one than the gap without."], "caution": "Some of these results are doubtful; see the notes after them.", "values": {"gap_slope_with_pressure_meV_per_GPa": 14.3, "gap_slope_with_log_volume_eV": -1.04, "least_direct_gap_slope_with_log_volume_eV": -0.9, "hydrostatic_bulk_modulus_GPa": 72.5}, "structure": {"cell": {"a": 8.141, "b": 4.813, "c": 7.707, "beta": 105.17}, "sites": [["Ac", "4e", 0, 0.2187, 0.25], ["Ir", "4c", 0.25, 0.25, 0], ["H", "8f", 0.0416, 0.2889, 0.912], ["H", "8f", 0.2058, 0.0546, 0.5803]], "relaxed_in": "r²SCAN", "starting_structure": "a calculated one from the Open Quantum Materials Database"}, "ground_state": {"method": "r²SCAN", "program": "dft", "energy_above_hull_meV_per_atom": 0, "band_gap_eV": 1.78, "band_gap_with_spin_orbit_eV": 1.54, "magnetic_order": "none"}, "notes_on_the_results": {"notes": ["With 2% less and more volume (steps of 0.02 in ln V), and the shape and atoms relaxed, the pressure changes by +1.52 and −1.39 GPa, which is a bulk modulus of 72.5 GPa. Each 1% of volume changes a by 0.26%, b by 0.43% and c by 0.23%, and the angles too.", "The r²SCAN gap changes by +21 meV when squeezed and by −21 meV when stretched, so dE/d ln V is −1.04 eV and dE/dP is 14.3 meV per GPa.", "The least direct gap changes by +18 meV when squeezed and by −18 meV when stretched, so its dE/d ln V is −0.90 eV and its dE/dP is 12.5 meV per GPa.", "A slope of under 1 eV in the volume is within the method's error, so even its sign is unsure."]}, "run_times": {"this_property": ["r²SCAN relaxation in a fixed cell, 9 runs (12 atoms, 256 k-points): from 9 s (3 steps) to 35 s (5 steps) on 16 vCPUs, summing to 3.4 min.", "r²SCAN single point with band energies, 3 runs (12 atoms, 64 k-points, bands at 54 k-points): 6 to 13 s each on 4 vCPUs, summing to 26 s.", "Together these used 56 vCPU-minutes."]}}